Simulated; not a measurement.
{"material": "amorphous Ge₃₂Sb₅Te₆₃", "family": "selector and phase-change alloys", "design": {"base": "Te", "second": "Sb", "second_percent": 5, "third": "Ge", "third_percent": 32, "fourth": null, "fourth_percent": 0}, "nominal_atomic_percent": {"Ge": 32.0, "Sb": 5.0, "Te": 63.0}, "method": "One cell of this glass, which learned potentials quenched from the melt and DFT then relaxed. One cell's values scatter about the glass's. The melts were cooled under a load, which was chosen to bring six trial glasses near their measured densities. So fast a quench leaves more disorder than a real glass has, and the composition may really crystallise or unmix. VASP then calculated the cells in r²SCAN+rVV10 at one k-point, without spin. A cell counts as relaxed if no force is over 0.15 eV/Å. A learned potential proposes how the ions follow a strain or a field, and directions in which it slides are pinned. That can leave one cell's modulus a fifth too high. The moduli are Voigt's averages, an upper bound. Neighbours are counted within 0.4 Å of the sum of their covalent radii but not across four-membered rings, and their means are over the atoms. The mean bond length averages each kind of bond's median. The formation energy is from the elements' crystals and molecules, whose runs had their own cutoff and k-meshes, with no correction. The electrons' responses are plain r²SCAN's. The spectrum is of independent electrons on a finer mesh, with the empty bands raised by HSE06's shift. Tauc's line is fitted where α is 100,000 to 400,000 per cm. The index is at 1550 nm, from that spectrum alone. The index leaves out the defects' absorption, below the Tauc gap or under 0.25 eV in r²SCAN. A nearly gapless cell's index can be a fifth from the others'.", "check_against_measurements": {"summary": "Against measurements on chalcogenide films and glasses, this method's mean error, and its root-mean-square error in a change, were: density 3% low and 4% (32 cases, and 1 with no value); Young's modulus 14% low and 20% (32 cases); index 7% high and 11% (18 cases); dielectric constant κ 4% high and 24% (8 cases, and 2 with no value); Tauc gap 22% low and 29% (27 cases). Over amorphous materials of all sorts, they were 1% high and 2% for 50 bond lengths, and 1% high and 13% for 53 coordination numbers. Between like materials the Tauc gap did no better than predicting no change. There were too few cases to judge dielectric constant κ. No formation energy or thermal conductivity was compared.", "properties": {"density": {"bar": "met", "least_change_taken_as_resolved": "10%"}, "Young's modulus": {"bar": "missed, with an error in a change of 20%, against a bar of 13% and 44% for predicting no change", "least_change_taken_as_resolved": "22%"}, "refractive index": {"bar": "missed, with an error in a change of 11%, against a bar of 3.5% and 22% for predicting no change", "least_change_taken_as_resolved": "13%"}, "mean bond length": {"bar": "missed, with an error in a change of 2.7% among films, against a bar of 2% and 22% for predicting no change", "least_change_taken_as_resolved": "4%"}, "mean coordination number": {"bar": "missed, with an error in a change of 13% (15% among films), against a bar of 10% and 69% for predicting no change", "least_change_taken_as_resolved": "17%"}}, "failed": {"Tauc gap, between like materials": "an error in a change of 29%, against a bar of 9% and 24% for predicting no change"}}, "atoms_in_the_cell": {"Ge": 32, "Sb": 4, "Te": 62}, "density_g_per_cm3": 5.646, "youngs_modulus_gpa": 29.045, "mean_coordination": 2.735, "mean_bond_length_angstrom": 2.747, "formation_energy_ev_per_atom": 0.057, "refractive_index": 4.926, "tauc_gap_ev": 0.276, "bulk_modulus_gpa": 22.294, "shear_modulus_gpa": 11.32, "hse06_gap_between_levels_at_gamma_ev": 0.329, "failures": ["It gave no response to a field. Its gap in r²SCAN is under 0.25 eV, which is too narrow for a finite field."], "structure_from_the_learned_potential": {"cubic_cell_side_angstrom": 14.531, "positions_angstrom": {"Ge": [[8.504, 13.306, 1.05], [14.211, 12.27, 9.545], [6.422, 12.473, 8.013], [14.13, 4.804, 9.401], [5.8, 5.175, 13.063], [5.06, 11.338, 4.589], [7.083, 1.255, 13.037], [3.867, 14.521, 6.204], [8.504, 8.742, 7.617], [7.144, 8.09, 4.11], [3.86, 3.603, 5.534], [10.892, 10.52, 1.356], [10.937, 8.229, 4.754], [4.787, 8.024, 1.012], [3.223, 7.646, 12.013], [2.318, 11.595, 12.979], [10.764, 3.402, 2.21], [3.171, 2.819, 14.422], [3.527, 4.53, 9.496], [12.498, 0.885, 7.692], [4.364, 9.697, 6.382], [12.239, 7.087, 1.6], [13.428, 10.781, 12.369], [1.488, 7.005, 3.616], [3.599, 5.837, 4.377], [1.235, 10.939, 1.697], [12.013, 0.512, 3.731], [10.87, 3.849, 5.756], [9.657, 1.497, 10.354], [2.361, 8.492, 9.256], [14.247, 3.859, 1.424], [9.714, 5.237, 8.62]], "Sb": [[6.407, 0.818, 6.184], [10.237, 11.744, 12.542], [13.191, 1.53, 11.832], [5.397, 1.157, 9.696]], "Te": [[5.318, 9.286, 12.622], [6.296, 10.224, 2.582], [13.167, 2.451, 5.577], [1.497, 0.576, 0.119], [9.335, 10.315, 5.737], [8.071, 11.097, 14.293], [11.196, 3.405, 11.448], [7.465, 2.989, 11.136], [11.916, 13.599, 10.261], [5.369, 3.816, 7.741], [3.802, 13.308, 8.545], [1.961, 10.201, 7.172], [5.955, 2.368, 0.531], [3.564, 10.848, 10.842], [10.208, 12.677, 2.901], [7.161, 13.004, 4.754], [9.375, 2.2, 4.011], [7.785, 13.0, 10.262], [0.488, 3.384, 13.209], [1.632, 5.676, 7.889], [5.746, 2.584, 4.09], [9.442, 0.476, 13.802], [13.445, 11.738, 5.054], [12.844, 9.604, 3.134], [2.062, 1.847, 6.226], [11.364, 9.099, 12.829], [9.951, 8.78, 9.832], [0.01, 13.708, 7.23], [12.195, 5.803, 7.934], [7.197, 7.331, 13.945], [14.402, 7.074, 5.576], [5.121, 6.311, 10.586], [12.353, 5.132, 3.489], [0.001, 2.198, 9.396], [14.403, 5.855, 11.803], [3.334, 2.434, 11.089], [2.06, 2.893, 2.402], [2.823, 9.147, 3.055], [12.957, 10.178, 8.367], [8.489, 6.361, 6.564], [12.4, 1.628, 1.223], [9.201, 4.585, 0.534], [6.431, 14.387, 2.212], [14.271, 13.537, 3.178], [3.043, 12.926, 4.277], [9.38, 8.02, 2.56], [0.407, 6.607, 1.2], [1.255, 13.824, 12.147], [3.54, 12.094, 0.647], [8.877, 6.419, 10.795], [4.61, 7.094, 6.446], [12.351, 12.482, 14.329], [10.202, 14.316, 6.322], [0.871, 9.553, 13.806], [14.368, 8.616, 10.157], [6.08, 9.771, 8.455], [10.245, 12.306, 8.217], [3.433, 5.917, 14.154], [5.609, 13.837, 12.021], [11.534, 5.547, 13.99], [5.689, 6.032, 2.754], [9.322, 2.734, 7.917]]}}, "structure_relaxed_by_dft": {"cubic_cell_side_angstrom": 14.664, "positions_angstrom": {"Ge": [[8.585, 13.361, 1.065], [14.388, 12.436, 9.618], [6.524, 12.552, 8.07], [14.135, 4.966, 9.379], [5.747, 5.016, 13.151], [5.008, 11.356, 4.519], [7.235, 1.237, 13.175], [3.848, 14.545, 6.347], [8.561, 8.832, 7.684], [7.165, 8.136, 4.222], [3.965, 3.595, 5.708], [11.011, 10.587, 1.386], [10.998, 8.325, 4.831], [4.986, 7.927, 1.045], [3.196, 7.69, 12.329], [2.432, 11.702, 13.168], [10.825, 3.37, 2.143], [3.014, 2.781, 14.598], [3.396, 4.558, 9.649], [12.602, 1.02, 7.788], [4.376, 9.779, 6.394], [12.193, 7.229, 1.629], [13.707, 11.03, 12.484], [1.538, 7.032, 3.675], [3.648, 5.802, 4.445], [1.377, 11.097, 1.753], [12.204, 0.641, 3.81], [10.914, 3.921, 5.693], [9.827, 1.517, 10.203], [2.355, 8.379, 9.098], [14.338, 3.977, 1.376], [9.721, 5.349, 8.631]], "Sb": [[6.402, 0.696, 6.226], [10.397, 11.94, 12.679], [13.383, 1.638, 11.857], [5.454, 1.202, 9.866]], "Te": [[5.313, 9.326, 12.983], [6.42, 10.227, 2.561], [13.281, 2.551, 5.586], [1.417, 0.556, 0.208], [9.444, 10.424, 5.836], [8.238, 11.125, 14.401], [11.273, 3.393, 11.494], [7.624, 2.936, 11.217], [12.085, 13.81, 10.36], [5.369, 3.869, 7.964], [3.927, 13.33, 8.719], [1.985, 10.28, 7.262], [5.972, 2.394, 0.443], [3.752, 10.839, 11.092], [10.277, 12.704, 2.912], [7.115, 13.053, 4.76], [9.508, 2.072, 3.975], [7.919, 13.129, 10.31], [0.454, 3.662, 13.223], [1.527, 5.762, 7.799], [5.787, 2.543, 4.177], [9.583, 0.46, 14.016], [13.56, 11.826, 5.239], [12.939, 9.72, 3.271], [2.117, 1.819, 6.371], [11.585, 9.322, 12.72], [10.052, 8.818, 9.903], [14.644, 13.94, 7.302], [12.186, 5.878, 7.802], [7.261, 7.124, 14.019], [14.535, 7.218, 5.647], [5.029, 6.344, 10.775], [12.432, 5.122, 3.369], [0.057, 2.394, 9.44], [14.506, 6.097, 11.804], [3.371, 2.421, 11.298], [1.91, 2.951, 2.466], [2.927, 9.153, 2.982], [12.95, 10.39, 8.491], [8.521, 6.479, 6.533], [12.627, 1.648, 1.253], [9.293, 4.631, 0.438], [6.512, 14.492, 2.2], [14.306, 13.616, 3.283], [2.995, 13.009, 4.387], [9.404, 8.062, 2.645], [0.315, 6.739, 1.292], [1.257, 13.903, 12.371], [3.704, 12.192, 0.7], [8.825, 6.49, 10.823], [4.601, 7.183, 6.475], [12.523, 12.542, 14.511], [10.472, 14.472, 6.258], [0.925, 9.687, 14.022], [14.559, 8.729, 10.12], [6.125, 9.826, 8.476], [10.465, 12.529, 8.229], [3.496, 5.912, 14.426], [5.79, 13.902, 12.118], [11.582, 5.742, 14.072], [5.818, 6.036, 2.864], [9.25, 2.885, 7.851]]}}, "run_times": ["melt and quench on a learned NEP in LAMMPS, and an anneal on PET-MAD-S 1.6, 6 runs (98 to 102 atoms): 784 to 1,367 s each on 4 vCPUs (AMD EPYC).", "r²SCAN+rVV10 relaxation in VASP, 6 runs (98 to 102 atoms): 560 to 3,767 s each on 16 vCPUs (AMD EPYC, Intel Xeon).", "r²SCAN response to a field in VASP, 3 runs (98 to 102 atoms): 2,365 to 2,916 s each on 16 vCPUs (AMD EPYC).", "r²SCAN+rVV10 force constants in VASP, 3 runs (98 to 102 atoms): 559 to 620 s each on 16 vCPUs (AMD EPYC, Intel Xeon).", "r²SCAN+rVV10 elastic constants in VASP, 6 runs (98 to 102 atoms): 844 to 2,329 s each on 16 vCPUs (AMD EPYC, Intel Xeon).", "HSE06 levels in VASP, 4 runs (98 to 102 atoms): 150 to 270 s each on 16 vCPUs (AMD EPYC, Intel Xeon).", "r²SCAN optical spectrum in VASP, 4 runs (98 to 102 atoms): 568 to 1,004 s each on 16 vCPUs (AMD EPYC, Intel Xeon).", "r²SCAN response to a field in VASP, with no result: 138 s on 16 vCPUs (AMD EPYC)."]}